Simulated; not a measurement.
{"formula": "Ba2TmMoO6", "space_group": "I4/mmm", "property": "magnetic ground state among collinear orders", "method": {"name": "r²SCAN+U (U = 2.7 eV on Mo)", "program": "our DFT code", "known_error": "On oxides and halides with a U in our tests, it told rightly whether a magnet has a net moment or is an antiferromagnet in 158 of 184, missed measured ordered moments by 0.3 μB on average, and gave an order to 10 of 11 that really have none. Its competing phases and elements may have used any of our builds. Put on one zero, their energies agreed within 0.13 meV per atom in nine of ten, but about one magnetic run in fifty ended in another state."}, "notes": ["The moments are spins alone, and a site's is that within a sphere whose radius is about 0.4 of its atom's shortest bond. That holds only a third to three quarters of a 4d or 5d ion's spin.", "Tm is calculated as trivalent, with its 4f electrons held in the core, so their moment and levels are left out. Its PAW file is pslibrary's, regenerated with an added f projector that was set by agreement with VASP.", "Tm's empty 4f level may really lie below the conduction band, and narrow the gap.", "The gap in r²SCAN+U may be too narrow, but a U on Mo or W can also open a gap in a crystal that is really a metal.", "A U can give moments to a compound with one d electron that really has none, as it does the metal SrVO₃, and VO₂, whose ions really pair."], "caution": "Some of these results are doubtful; see the notes after them.", "values": {"magnetic_order_without_4f_moments": "antiferromagnetic", "kind_of_order_is_decided_in_this_method": true, "net_moment_without_4f_moments_μB_per_formula_unit": 0.0, "site_moments_without_4f_moments_μB": {"Mo": [0.51, -0.51]}, "list_of_orders": [{"order": "spins opposed in all of the Mo–Mo pairs at 5.87 Å, 1/3 at 5.89 Å and all at 5.94 Å", "energy_meV_per_magnetic_atom": -16.3}, {"order": "spins opposed in half of the Mo–Mo pairs at 5.87 Å, half at 5.89 Å and all at 5.94 Å", "energy_meV_per_magnetic_atom": -15.9}, {"order": "the ground state's order (spins opposed in none of the Mo–Mo pairs at 5.87 Å, 2/3 at 5.89 Å and all at 5.94 Å)", "energy_meV_per_magnetic_atom": -15.5}, {"order": "spins opposed in all of the Mo–Mo pairs at 5.87 Å, 1/3 at 5.89 Å and half at 5.94 Å", "energy_meV_per_magnetic_atom": -7.8}, {"order": "parallel spins", "energy_meV_per_magnetic_atom": 0}]}, "structure": {"cell": {"a": 5.948, "c": 8.237}, "sites": [["Ba", "4d", 0, 0.5, 0.25], ["Tm", "2a", 0, 0, 0], ["Mo", "2b", 0, 0, 0.5], ["O", "4e", 0, 0, 0.2681], ["O", "8h", 0.2603, 0.2603, 0]], "relaxed_in": "r²SCAN+U (U = 2.7 eV on Mo)", "starting_structure": "a calculated one from the Alexandria database"}, "ground_state": {"method": "r²SCAN+U", "program": "our DFT code", "energy_above_hull_meV_per_atom": 0}, "notes_on_the_results": {"notes": ["By their coarse meshes of k-points, the list's energies can be several meV off.", "The crystal's relaxation began in space group C2/m with 10 atoms in the primitive cell, and ended within 0.03 Å of the higher symmetry of space group I4/mmm.", "Spins are opposed in half of the Mo–Mo pairs at 5.89 Å and in all at 5.95 Å. The spins form alternating (110) layers, 4.2 Å apart.", "This is the lowest state found from eight collinear starts. The list's distances and energies, per Mo, are from rougher runs with fewer k-points, on the structure relaxed from parallel spins. With the two compared states relaxed and with the full k-points, this state lies 18.6 meV per Mo below parallel spins. The order that is lowest in the list has no final run to set against this one, so the pattern of the opposed spins is in doubt. The list leaves out further states, from −7.8 up.", "The electrons with a U may settle in several states, and this is the lowest that a search found in this cell."]}}